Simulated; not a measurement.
{"formula": "CeB4O6(OH)2Cl", "space_group": "Cc", "property": "Raman spectrum", "method": {"name": "harmonic modes at Γ, from force constants by displacements in r²SCAN+U", "program": "The DFT code, with our own scripts for the modes and their symmetries", "known_error": "In our tests on 11 magnets with a gap, ten of them with a U, half of 62 measured Raman lines were met within 1.2%, and nine in ten within 3.8%."}, "notes": ["Only a few kinds of bond are examined in naming a mode's motion, so it may also stretch others.", "Scattering by magnons is left out.", "The remaining notes are on the crystal's structure and ground state.", "In our tests on UO₂, CeO₂ and CeF₃, the gap in r²SCAN+U was about 1 to 3 eV too narrow (against the measured gaps in Chen and Kaltsoyannis, J. Phys. Chem. C 126, 11426, 2022; Lukens et al., Chemical Science, 2023; and Itoh et al., Journal of Luminescence, 2009).", "r²SCAN+U can choose the wrong magnetic order, or give one to a crystal that really has none."], "caution": "The crystal's structure or ground state is in some doubt; see the notes after the results.", "values": {"lines_allowed_by_symmetry": 93, "strongest_line_cm-1": null, "strongest_line_percent_of_area": null, "strongest_line_efficiency_1e-9_per_cm_per_sr": null, "total_efficiency_1e-9_per_cm_per_sr": null, "lines": [{"frequency_cm-1": 73, "symmetry": "A″", "kinetic_energy_and_motion": "O 42%, Ce 33%"}, {"frequency_cm-1": 78, "symmetry": "A′", "kinetic_energy_and_motion": "Ce 48%, O 36%"}, {"frequency_cm-1": 104, "symmetry": "A″", "kinetic_energy_and_motion": "Ce 44%, Cl 38%, O 15%"}, {"frequency_cm-1": 112, "symmetry": "A′", "kinetic_energy_and_motion": "Cl 74%"}, {"frequency_cm-1": 115, "symmetry": "A″", "kinetic_energy_and_motion": "Cl 43%, O 34%"}, {"frequency_cm-1": 122, "symmetry": "A′", "kinetic_energy_and_motion": "O 47%, Ce 30%, Cl 15%"}, {"frequency_cm-1": 135, "symmetry": "A′", "kinetic_energy_and_motion": "O 47%, Ce 33%"}, {"frequency_cm-1": 144, "symmetry": "A″", "kinetic_energy_and_motion": "Ce 68%, Cl 17%"}, {"frequency_cm-1": 149, "symmetry": "A′", "kinetic_energy_and_motion": "O 49%, Ce 39%"}, {"frequency_cm-1": 149, "symmetry": "A″", "kinetic_energy_and_motion": "O 61%, Ce 23%"}, {"frequency_cm-1": 154, "symmetry": "A′", "kinetic_energy_and_motion": "O 44%, Ce 31%, Cl 15%"}, {"frequency_cm-1": 155, "symmetry": "A″", "kinetic_energy_and_motion": "O 62%, Cl 18%, B 17%"}, {"frequency_cm-1": 161, "symmetry": "A′", "kinetic_energy_and_motion": "O 47%, Cl 42%"}, {"frequency_cm-1": 162, "symmetry": "A″", "kinetic_energy_and_motion": "O 77%"}, {"frequency_cm-1": 165, "symmetry": "A″", "kinetic_energy_and_motion": "O 53%, Ce 35%"}, {"frequency_cm-1": 179, "symmetry": "A″", "kinetic_energy_and_motion": "Cl 56%, O 20%, Ce 18%"}, {"frequency_cm-1": 187, "symmetry": "A′", "kinetic_energy_and_motion": "O 82%"}, {"frequency_cm-1": 192, "symmetry": "A′", "kinetic_energy_and_motion": "O 51%, Cl 35%"}, {"frequency_cm-1": 192, "symmetry": "A″", "kinetic_energy_and_motion": "O 64%, Cl 16%"}, {"frequency_cm-1": 210, "symmetry": "A′", "kinetic_energy_and_motion": "O 49%, Cl 40%"}, {"frequency_cm-1": 215, "symmetry": "A″", "kinetic_energy_and_motion": "O 63%, Cl 27%"}, {"frequency_cm-1": 239, "symmetry": "A″", "kinetic_energy_and_motion": "O 60%, Cl 30%"}, {"frequency_cm-1": 242, "symmetry": "A′", "kinetic_energy_and_motion": "O 57%, Cl 34%"}, {"frequency_cm-1": 261, "symmetry": "A′", "kinetic_energy_and_motion": "O 87%"}, {"frequency_cm-1": 273, "symmetry": "A″", "kinetic_energy_and_motion": "O 78%, Cl 15%"}, {"frequency_cm-1": 298, "symmetry": "A′", "kinetic_energy_and_motion": "O 75%"}, {"frequency_cm-1": 313, "symmetry": "A″", "kinetic_energy_and_motion": "O 76%"}, {"frequency_cm-1": 360, "symmetry": "A′", "kinetic_energy_and_motion": "O 90%"}, {"frequency_cm-1": 362, "symmetry": "A″", "kinetic_energy_and_motion": "O 90%"}, {"frequency_cm-1": 375, "symmetry": "A″", "kinetic_energy_and_motion": "O 87%"}, {"frequency_cm-1": 376, "symmetry": "A′", "kinetic_energy_and_motion": "O 90%"}, {"frequency_cm-1": 399, "symmetry": "A′", "kinetic_energy_and_motion": "O 73%"}, {"frequency_cm-1": 404, "symmetry": "A″", "kinetic_energy_and_motion": "O 83%"}, {"frequency_cm-1": 426, "symmetry": "A′", "kinetic_energy_and_motion": "O 54%, H 34%"}, {"frequency_cm-1": 429, "symmetry": "A″", "kinetic_energy_and_motion": "H 53%, O 39%"}, {"frequency_cm-1": 440, "symmetry": "A″", "kinetic_energy_and_motion": "O 73%, B 16%"}, {"frequency_cm-1": 440, "symmetry": "A′", "kinetic_energy_and_motion": "O 75%"}, {"frequency_cm-1": 481, "symmetry": "A″", "kinetic_energy_and_motion": "O 70%, H 16%"}, {"frequency_cm-1": 492, "symmetry": "A′", "kinetic_energy_and_motion": "O 66%, H 23%"}, {"frequency_cm-1": 510, "symmetry": "A′", "kinetic_energy_and_motion": "O 67%, H 19%"}, {"frequency_cm-1": 512, "symmetry": "A″", "kinetic_energy_and_motion": "O 76%"}, {"frequency_cm-1": 543, "symmetry": "A″", "kinetic_energy_and_motion": "O 80%"}, {"frequency_cm-1": 550, "symmetry": "A′", "kinetic_energy_and_motion": "O 83%"}, {"frequency_cm-1": 581, "symmetry": "A′", "kinetic_energy_and_motion": "O 69%, B 21%"}, {"frequency_cm-1": 586, "symmetry": "A″", "kinetic_energy_and_motion": "O 68%, B 20%"}, {"frequency_cm-1": 606, "symmetry": "A″", "kinetic_energy_and_motion": "O 51%, B 31%, H 18%"}, {"frequency_cm-1": 607, "symmetry": "A′", "kinetic_energy_and_motion": "O 57%, B 33%"}, {"frequency_cm-1": 616, "symmetry": "A″", "kinetic_energy_and_motion": "O 55%, B 28%, H 17%"}, {"frequency_cm-1": 616, "symmetry": "A′", "kinetic_energy_and_motion": "O 50%, B 28%, H 22%"}, {"frequency_cm-1": 638, "symmetry": "A′", "kinetic_energy_and_motion": "O 47%, B 39%"}, {"frequency_cm-1": 640, "symmetry": "A″", "kinetic_energy_and_motion": "O 54%, B 27%, H 18%"}, {"frequency_cm-1": 657, "symmetry": "A′", "kinetic_energy_and_motion": "B 42%, O 42%, H 15%"}, {"frequency_cm-1": 667, "symmetry": "A″", "kinetic_energy_and_motion": "O 57%, B 43%"}, {"frequency_cm-1": 668, "symmetry": "A′", "kinetic_energy_and_motion": "O 60%, B 23%, H 17%"}, {"frequency_cm-1": 674, "symmetry": "A″", "kinetic_energy_and_motion": "O 39%, B 32%, H 29%"}, {"frequency_cm-1": 725, "symmetry": "A′", "kinetic_energy_and_motion": "O 53%, B 45%"}, {"frequency_cm-1": 734, "symmetry": "A″", "kinetic_energy_and_motion": "O 53%, B 46%"}, {"frequency_cm-1": 755, "symmetry": "A″", "kinetic_energy_and_motion": "O 82%, B 16%"}, {"frequency_cm-1": 760, "symmetry": "A′", "kinetic_energy_and_motion": "O 81%, B 17%"}, {"frequency_cm-1": 806, "symmetry": "A″", "kinetic_energy_and_motion": "O 75%, B 24%; stretches B–O"}, {"frequency_cm-1": 812, "symmetry": "A′", "kinetic_energy_and_motion": "O 75%, B 24%"}, {"frequency_cm-1": 861, "symmetry": "A′", "kinetic_energy_and_motion": "O 53%, B 42%; stretches B–O"}, {"frequency_cm-1": 865, "symmetry": "A″", "kinetic_energy_and_motion": "O 50%, B 45%; stretches B–O"}, {"frequency_cm-1": 884, "symmetry": "A′", "kinetic_energy_and_motion": "B 65%, O 32%; stretches B–O"}, {"frequency_cm-1": 888, "symmetry": "A″", "kinetic_energy_and_motion": "B 60%, O 34%; stretches B–O"}, {"frequency_cm-1": 923, "symmetry": "A′", "kinetic_energy_and_motion": "O 57%, B 42%; stretches B–O"}, {"frequency_cm-1": 927, "symmetry": "A″", "kinetic_energy_and_motion": "O 63%, B 36%; stretches B–O"}, {"frequency_cm-1": 950, "symmetry": "A″", "kinetic_energy_and_motion": "B 63%, O 35%; stretches B–O"}, {"frequency_cm-1": 958, "symmetry": "A′", "kinetic_energy_and_motion": "B 62%, O 37%; stretches B–O"}, {"frequency_cm-1": 977, "symmetry": "A′", "kinetic_energy_and_motion": "B 57%, O 43%; stretches B–O"}, {"frequency_cm-1": 1004, "symmetry": "A′", "kinetic_energy_and_motion": "B 40%, O 37%, H 23%; stretches B–O"}, {"frequency_cm-1": 1004, "symmetry": "A″", "kinetic_energy_and_motion": "O 47%, B 43%; stretches B–O"}, {"frequency_cm-1": 1035, "symmetry": "A″", "kinetic_energy_and_motion": "O 51%, B 37%; stretches B–O"}, {"frequency_cm-1": 1046, "symmetry": "A′", "kinetic_energy_and_motion": "O 45%, B 40%; stretches B–O"}, {"frequency_cm-1": 1089, "symmetry": "A″", "kinetic_energy_and_motion": "B 53%, O 46%; stretches B–O"}, {"frequency_cm-1": 1093, "symmetry": "A′", "kinetic_energy_and_motion": "O 58%, B 34%; stretches B–O"}, {"frequency_cm-1": 1113, "symmetry": "A″", "kinetic_energy_and_motion": "B 49%, O 32%, H 18%; stretches B–O"}, {"frequency_cm-1": 1151, "symmetry": "A″", "kinetic_energy_and_motion": "H 67%, B 20%; turns OH groups"}, {"frequency_cm-1": 1158, "symmetry": "A′", "kinetic_energy_and_motion": "H 72%, B 17%; turns OH groups"}, {"frequency_cm-1": 1229, "symmetry": "A″", "kinetic_energy_and_motion": "H 48%, B 39%"}, {"frequency_cm-1": 1249, "symmetry": "A′", "kinetic_energy_and_motion": "B 44%, H 43%; stretches B–O"}, {"frequency_cm-1": 1299, "symmetry": "A′", "kinetic_energy_and_motion": "B 63%, O 35%; stretches B–O"}, {"frequency_cm-1": 1300, "symmetry": "A″", "kinetic_energy_and_motion": "B 61%, O 37%; stretches B–O"}, {"frequency_cm-1": 1359, "symmetry": "A′", "kinetic_energy_and_motion": "B 73%, O 26%; stretches B–O"}, {"frequency_cm-1": 1361, "symmetry": "A″", "kinetic_energy_and_motion": "B 72%, O 26%; stretches B–O"}, {"frequency_cm-1": 1388, "symmetry": "A′", "kinetic_energy_and_motion": "B 75%, O 25%; stretches B–O"}, {"frequency_cm-1": 1392, "symmetry": "A″", "kinetic_energy_and_motion": "B 74%, O 25%; stretches B–O"}, {"frequency_cm-1": 1422, "symmetry": "A′", "kinetic_energy_and_motion": "B 68%, O 31%; stretches B–O"}, {"frequency_cm-1": 1426, "symmetry": "A″", "kinetic_energy_and_motion": "B 68%, O 30%; stretches B–O"}, {"frequency_cm-1": 3625, "symmetry": "A′", "kinetic_energy_and_motion": "H 94%; stretches O–H"}, {"frequency_cm-1": 3625, "symmetry": "A″", "kinetic_energy_and_motion": "H 94%; stretches O–H"}, {"frequency_cm-1": 3644, "symmetry": "A′", "kinetic_energy_and_motion": "H 94%; stretches O–H"}, {"frequency_cm-1": 3645, "symmetry": "A″", "kinetic_energy_and_motion": "H 94%; stretches O–H"}], "optical_modes_by_where_symmetry_allows_them": {"Raman and infrared": "46A′ + 47A″"}}, "structure": {"cell": {"a": 6.514, "b": 11.227, "c": 9.753, "beta": 105.06}, "sites": [["Ce", "4a", 0, 0.2058, 0], ["H", "4a", 0.0647, -0.008, 0.1945], ["H", "4a", 0.198, 0.2072, 0.657], ["B", "4a", 0.1538, 0.0955, 0.3708], ["B", "4a", 0.3134, 0.4459, 0.9194], ["B", "4a", 0.3996, 0.2435, 0.8476], ["B", "4a", 0.4702, 0.0333, 0.9374], ["O", "4a", 0.0162, 0.0161, 0.4306], ["O", "4a", 0.1102, 0.0736, 0.2161], ["O", "4a", 0.1159, 0.2179, 0.3995], ["O", "4a", 0.1872, 0.4631, 0.4506], ["O", "4a", 0.2457, 0.3346, 0.8773], ["O", "4a", 0.3487, 0.2233, 0.6936], ["O", "4a", 0.3534, 0.1352, 0.9205], ["O", "4a", 0.3786, 0.0748, 0.442], ["Cl", "4a", 0.3639, 0.3243, 0.193]], "relaxed_in": "r²SCAN+U (U = 1 eV on Ce)", "starting_structure": "a measured one from the Crystallography Open Database"}, "ground_state": {"method": "r²SCAN+U", "program": "dft", "energy_above_hull_meV_per_atom": 0, "magnetic_order": "ferromagnetic", "kind_of_order_is_decided_in_this_method": false}, "notes_on_the_results": {"notes": ["The lines' areas aren't calculated. The DFT code gives a magnet's only in a GGA, and in PBEsol without a U this one has no gap, or almost none.", "A separate calculation of its harmonic spectrum, by frozen waves, found no imaginary mode at its own wavevectors.", "The remaining notes are on the crystal's structure and ground state.", "The magnetic order is undecided, since the lowest states are too close to rank with confidence."]}, "run_times": {"this_property": ["r²SCAN+U finite-difference Γ-point phonons with their ground state (32 atoms, 45 k-points, spin-polarised): 2.6 h on 16 vCPUs (Intel Xeon).", "PBEsol single point (32 atoms, 24 k-points, spin-polarised): 22 s on 4 vCPUs (Intel Xeon).", "Together these used 42 vCPU-hours."]}}